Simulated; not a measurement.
{"formula": "C6H8N2O4", "space_group": "P2_1/c", "property": "Bader charges", "method": {"name": "r²SCAN+rVV10, with Bader's analysis of the density", "program": "our DFT code", "known_error": "In our tests on over 100 crystals, our DFT code's and VASP's mean charges of an element differed by 0.01 e in the median, and by about 0.3 e at most, in perchlorates, where our DFT code's match a calculation with all the electrons."}, "notes": ["Sites are numbered by element in the order of the structure's list, and are given only where an element's atoms differ by 0.05 e or more.", "A Bader charge is not an oxidation state: in a salt it's usually smaller, and in an alloy it also counts how the atoms share the space.", "Our own script averages the atoms' charges, and gives any maximum of the density on a bond between two like atoms of a non-metal or metalloid to those atoms.", "The remaining notes are on the crystal's structure and ground state.", "In a crystal of molecules, the gap in r²SCAN+rVV10 was typically 35 to 45% narrower than by G₀W₀ in our tests."], "values": {"mean_charges_e": {"C": 0.09, "H": 0.09, "O": -0.5, "N": 0.37}, "charges_of_unlike_sites_e": {"C1": 0.04, "C2": 0.24, "C3": 0.0, "H1": 0.14, "H2": 0.07, "H3": 0.07, "H4": 0.08}, "mean_basin_volumes_Å3": {"C": 10.3, "H": 5.7, "O": 15.6, "N": 6.6}}, "structure": {"cell": {"a": 5.256, "b": 5.929, "c": 12.321, "beta": 104.42}, "sites": [["C", "4e", 0.022, 0.018, 0.0588], ["C", "4e", 0.2049, 0.1624, 0.1166], ["C", "4e", 0.3896, 0.1932, 0.5759], ["H", "4e", 0.0933, 0.0748, 0.8946], ["H", "4e", 0.3582, 0.0163, 0.5939], ["H", "4e", 0.3643, 0.2137, 0.4861], ["H", "4e", 0.4078, 0.7333, 0.8805], ["O", "4e", 0.0736, 0.0762, 0.2795], ["O", "4e", 0.4079, 0.2041, 0.7918], ["N", "4e", 0.2288, 0.1775, 0.2372]], "relaxed_in": "r²SCAN+rVV10", "starting_structure": "a measured one from the Crystallography Open Database"}, "ground_state": {"method": "r²SCAN+rVV10", "program": "our DFT code", "energy_above_hull_meV_per_atom": 540, "magnetic_order": "none"}, "notes_on_the_results": {"notes": ["The remaining notes are on the crystal's structure and ground state.", "Its volume ends 8% smaller than in the measured structure from which it began. The calculation leaves out thermal and zero-point expansion.", "Another structure of this formula, a measured one (COD 7103920) in space group P2_1/c too, made of separate CH₂O₂ and C₄H₄N₂ groups, lies 298 meV per atom below the crystal."]}, "run_times": {"this_property": ["Our DFT code, r²SCAN+rVV10 single point with Bader charges (40 atoms, 112 k-points): 16 s on 16 vCPUs (Intel Xeon)."]}}